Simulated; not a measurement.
{"formula": "La3Al2", "space_group": "Immm", "property": "orbital make-up of the electronic states", "method": {"name": "r²SCAN, with Löwdin's projections of the states", "program": "our DFT code", "known_error": "In our tests on 61 crystals, our DFT code and VASP agreed within 0.05 eV on a centre and 1 point on a share nine times in ten, but another choice of orbitals often changes a share by 10 to 60% of itself, and typically moves a centre by 0.1 eV, or by 0.3 for an early metal's d and 0.7 for a metal's p."}, "notes": ["Our DFT code projects the states on free atoms' orbitals, made orthogonal by Löwdin's method, and our own script averages over energy, so counts and shares are approximate.", "A shell's centre is the mean energy of the middle 80% of its filled states, over all its element's atoms, and its marks are the means around their 10% and 90% points. Its count includes its share of the bonds, so a formally empty shell has one too.", "Energies are from the Fermi level, and states are counted down to −12 eV, or −17 for La 5d and Al 3p. A shell may have gaps between its marks, so its centre is a mean and needn't be a level. Weight in a distant band can pull a mark far out, and the centre too.", "Densities of states are of both spins, and are converged to about 5%, except beside narrow peaks and in dips. Those at the Fermi level are averaged over about 0.1 eV, so beside a steep edge they take in its tail.", "The rest of the states lies in shells that aren't named, such as most elements' outer s, or in no orbital, as between the atoms. Most metals' empty p shells aren't projected on, so their neighbours' counts and shares take in part of that weight.", "The d shell of La is wide enough to take in part of the neighbours' states, so its weight in the filled states and at the Fermi level can be too high.", "The f shell of La is empty in the free atom, so its count is mixed in from other states, and its weight in the filled states and at the Fermi level depends much on the projection."], "values": {"filled_shells": {"La 5d": {"electrons_per_atom": 2.3, "centre_eV": -1.34, "lower_mark_eV": -4.3, "upper_mark_eV": -0.3}, "La 4f": {"electrons_per_atom": 0.1, "centre_eV": -0.82, "lower_mark_eV": -2.7, "upper_mark_eV": -0.2}, "Al 3p": {"electrons_per_atom": 2.1, "centre_eV": -1.4, "lower_mark_eV": -3.8, "upper_mark_eV": -0.4}}, "states_at_the_fermi_level_per_eV_per_atom": 0.62, "mean_states_per_eV_per_atom_in_ranges_from_the_fermi_level": {"−1.5 to 0 eV": 1.03, "−0.3 to 0 eV": 0.83, "0 to 0.3 eV": 0.66, "0 to 1.5 eV": 1.03}, "shares_at_the_fermi_level_percent": {"La 5d": 71, "Al 3p": 15, "La 4f": 7, "the rest": 7}, "states_at_the_fermi_level_per_eV_per_atom_of_its_element": {"La 5d": 0.74, "La 4f": 0.074, "Al 3p": 0.23}}, "structure": {"cell": {"a": 5.215, "b": 7.219, "c": 7.772}, "sites": [["La", "2a", 0, 0, 0], ["La", "4j", 0.5, 0, 0.2997], ["Al", "4h", 0, 0.1846, 0.5]], "relaxed_in": "r²SCAN", "starting_structure": "a calculated one from the Alexandria database"}, "ground_state": {"method": "r²SCAN", "program": "our DFT code", "energy_above_hull_meV_per_atom": 10, "magnetic_order": "none"}, "notes_on_the_results": {"notes": ["Within 1.5 eV of the Fermi level the density of states, per eV and atom and averaged over about 0.1 eV, is highest (1.84) at the upper end of that range. Within 1.5 eV of the Fermi level it is lowest (0.46) at +0.35 eV."]}, "run_times": {"this_property": ["Our DFT code, r²SCAN single point with density of states (5 atoms, 8×8×8 k-mesh, 15×15×15 k-mesh for the density of states): 18 s on 16 vCPUs (AMD EPYC)."]}}